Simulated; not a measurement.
{"formula": "SrPt2SnSi", "space_group": "P4/nmm", "property": "electric field gradients and quadrupole couplings", "method": {"name": "r²SCAN", "program": "dft", "known_error": "These runs use's own PAW data, which differ from the ground state's."}, "notes": ["The gradients are for atoms at rest. Vzz is the tensor's principal value of largest size. A coupling is the size of eQVzz/h, for the isotope's tabulated quadrupole moment Q (Stone, IAEA, INDC(NDS)-0833, 2021). A site's number counts its element's sites in the structure's order.", "Spin–orbit coupling is left out, which can move the gradients at and beside Pt and Sn. In our tests it moved some heavy elements' by next to nothing, and Bi's in Bi₂Se₃ by over half."], "caution": "Some of these results are doubtful; see the notes after them.", "structure": {"origin_choice": 2, "cell": {"a": 4.451, "c": 10.327}, "sites": [["Sr", "2c", 0.25, 0.25, 0.2369], ["Pt", "2a", 0.75, 0.25, 0], ["Pt", "2c", 0.25, 0.25, 0.6601], ["Sn", "2b", 0.75, 0.25, 0.5], ["Si", "2c", 0.25, 0.25, 0.89]], "relaxed_in": "r²SCAN", "starting_structure": "a calculated one from the Open Quantum Materials Database"}, "values": {"sites": {"Sr": {"Vzz_1e21_V_per_m2": 3.3, "asymmetry": 0.0, "isotope": "87Sr", "quadrupole_coupling_size_MHz": 24.3, "highest_NQR_line_MHz": 4.05}, "Pt1": {"Vzz_1e21_V_per_m2": 19.7, "asymmetry": 0.0, "Vzz_axis": "along c"}, "Pt2": {"Vzz_1e21_V_per_m2": -12.3, "asymmetry": 0.0, "Vzz_axis": "along c (towards a neighbouring Si)"}, "Sn": {"Vzz_1e21_V_per_m2": -13.6, "asymmetry": 0.0}, "Si": {"Vzz_1e21_V_per_m2": -2.27, "asymmetry": 0.0}}}, "ground_state": {"method": "r²SCAN", "program": "dft", "energy_above_hull_meV_per_atom": 4, "magnetic_order": "none"}, "notes_on_the_results": {"notes": ["By Löwdin's projections in the DFT code, Pt1's d orbitals hold 9.03 electrons, and dxy + dx²−y² − (dxz + dyz)/2 − dz² is −0.10, with z along the axis of Vzz; Pt2's d orbitals hold 9.06 electrons, and dxy + dx²−y² − (dxz + dyz)/2 − dz² is +0.05, with z along the axis of Vzz. These counts move charge from anions to cations, so they compare only between sites with like neighbours, and to about 0.03 electron. A positive imbalance makes Vzz more positive, but uneven p orbitals, which aren't counted, often outweigh it.", "The gradient at Pt1 and Pt2 is what is left of large parts that cancel.", "At Sr, Sn and Si, a coarser mesh of k-points may change the gradient by up to a quarter, or by 0.04 × 10²¹ V/m² where it is small.", "We haven't compared a gradient at Pt1 and Pt2 with measurement, so the known error doesn't cover it."]}, "run_times": {"this_property": ["r²SCAN single point with electric field gradients (10 atoms, 1,960 k-points): 3.3 min on 4 vCPUs (Intel Xeon).", "r²SCAN single point with electric field gradients on a coarser k-mesh as a check (10 atoms, 968 k-points): 27 s on 4 vCPUs (Intel Xeon).", "r²SCAN single point (10 atoms, 432 k-points): 25 s on 4 vCPUs (AMD EPYC).", "Together these used 17 vCPU-minutes."]}}